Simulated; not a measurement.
{"formula": "CaIr2As2", "space_group": "P3_221", "property": "electric field gradients and quadrupole couplings", "method": {"name": "r²SCAN", "program": "dft", "known_error": "These runs use's own PAW data, which differ from the ground state's."}, "notes": ["The gradients are for atoms at rest. Vzz is the tensor's principal value of largest size. A coupling is the size of eQVzz/h, for the isotope's tabulated quadrupole moment Q (Stone, IAEA, INDC(NDS)-0833, 2021). A site's number counts its element's sites in the structure's order.", "Spin–orbit coupling is left out, which can move the gradients at and beside Ir. In our tests it moved some heavy elements' by next to nothing, and Bi's in Bi₂Se₃ by over half."], "caution": "The crystal's structure or ground state is in some doubt; see the notes after the results.", "values": {"sites": {"Ca": {"Vzz_1e21_V_per_m2": -1.55, "asymmetry": 0.26, "isotope": "43Ca", "quadrupole_coupling_size_MHz": 1.53, "highest_NQR_line_MHz": 0.325}, "Ir1": {"Vzz_1e21_V_per_m2": 17.3, "asymmetry": 0.03, "Vzz_axis": "at 35° to its shortest bond (to As)", "isotope": "191Ir", "quadrupole_coupling_size_MHz": 342, "highest_NQR_line_MHz": 171}, "Ir2": {"Vzz_1e21_V_per_m2": -14.2, "asymmetry": 0.68, "Vzz_axis": "at 85° to its shortest bond (to As)", "isotope": "191Ir", "quadrupole_coupling_size_MHz": 281, "highest_NQR_line_MHz": 151}, "As": {"Vzz_1e21_V_per_m2": -8.34, "asymmetry": 0.36, "isotope": "75As", "quadrupole_coupling_size_MHz": 62.7, "highest_NQR_line_MHz": 32.0}}}, "structure": {"cell": {"a": 6.856, "c": 7.332}, "sites": [["Ca", "3a", 0.3951, 0, "2/3"], ["Ir", "3a", 0.8683, 0, "2/3"], ["Ir", "3b", 0.4773, 0, "1/6"], ["As", "6c", 0.1088, 0.7682, 0.0447]], "relaxed_in": "r²SCAN", "starting_structure": "a guess, made by putting other elements into another crystal's structure, and relaxing or resizing it with learned potentials"}, "ground_state": {"method": "r²SCAN", "program": "dft", "energy_above_hull_meV_per_atom": 58, "magnetic_order": "none"}, "notes_on_the_results": {"notes": ["By Löwdin's projections in the DFT code, Ir1's d orbitals hold 8.11 electrons, and dxy + dx²−y² − (dxz + dyz)/2 − dz² is +0.22, with z along the axis of Vzz; Ir2's d orbitals hold 8.14 electrons, and dxy + dx²−y² − (dxz + dyz)/2 − dz² is −0.16, with z along the axis of Vzz. These counts move charge from anions to cations, so they compare only between sites with like neighbours, and to about 0.03 electron. A positive imbalance makes Vzz more positive, but uneven p orbitals, which aren't counted, often outweigh it.", "The gradient at Ir1 and Ir2 is less sure than the known error says.", "The remaining notes are on the crystal's structure and ground state.", "Learned potentials relaxed some other structures of this formula and put them higher, and DFT didn't calculate them, so one may still be lower.", "In r²SCAN, a gap as narrow as this crystal's is often half the real one, or less."]}, "run_times": {"this_property": ["r²SCAN single point with electric field gradients (15 atoms, 144 k-points): 27 s on 4 vCPUs (Intel Xeon).", "r²SCAN single point (15 atoms, 144 k-points): 55 s on 4 vCPUs (Intel Xeon).", "Together these used 5.5 vCPU-minutes."]}}